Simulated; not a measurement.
{"formula": "SrTcF6", "space_group": "R-3m", "property": "magnetic ground state among collinear orders", "method": {"name": "r²SCAN", "program": "dft", "known_error": "On insulators without a U in our tests, it told rightly whether a magnet has a net moment or is an antiferromagnet in 124 of 135, missed measured ordered moments by 0.4 μB on average, and gave an order to 9 of 22 that really have none. Its competing phases and elements may have used any of our builds. Put on one zero, their energies agreed within 0.13 meV per atom in nine of ten, but about one magnetic run in fifty ended in another state."}, "notes": ["The moments are spins alone, and a site's is that within a sphere whose radius is about 0.4 of its atom's shortest bond. That holds only a third to three quarters of a 4d or 5d ion's spin."], "caution": "Some of these results are doubtful; see the notes after them.", "values": {"magnetic_order": "ferromagnetic", "kind_of_order_is_decided_in_this_method": false, "net_moment_μB_per_formula_unit": 3.0, "magnetisation_T": 0.33, "site_moments_μB": {"Tc": 1.72, "F": 0.07}, "list_of_orders": [{"order": "spins opposed in all of the Tc–Tc pairs at 4.80 Å", "energy_meV_per_magnetic_atom": -0.1}, {"order": "spins opposed in 1/3 of the Tc–Tc pairs at 4.80 Å", "energy_meV_per_magnetic_atom": 0.0}, {"order": "spins opposed in 2/3 of the Tc–Tc pairs at 4.80 Å", "energy_meV_per_magnetic_atom": 0.0}, {"order": "spins opposed in half of the Tc–Tc pairs at 4.80 Å", "energy_meV_per_magnetic_atom": 0.0}, {"order": "parallel spins", "energy_meV_per_magnetic_atom": 0}]}, "structure": {"cell": {"a": 7.225, "c": 7.112}, "sites": [["Sr", "3a", 0, 0, 0], ["Tc", "3b", 0, 0, 0.5], ["F", "18h", 0.1208, 0.8792, 0.6703]], "relaxed_in": "r²SCAN", "starting_structure": "a calculated one from the Alexandria database"}, "ground_state": {"method": "r²SCAN", "program": "dft", "energy_above_hull_meV_per_atom": 7}, "notes_on_the_results": {"notes": ["By their coarse meshes of k-points, the list's energies can be several meV off.", "The lowest orders that were compared lie within 1 meV per magnetic atom of each other, so in this method the crystal would order only below about 10 K, if at all, unless other pairs of spins couple more strongly.", "The crystal's relaxation began in space group C2/m with 8 atoms in the primitive cell, and ended within 0.03 Å of the higher symmetry of space group R-3m.", "The crystal lies 7 meV per atom above another structure of this formula, one built by analogy with a form of BaIrF₆, in space group R-3.", "The magnetic order is undecided, since the lowest states are too close to rank with confidence. One of them has opposed spins and no net moment, and the values are for another.", "No state is clearly lower than this one, of those found from six collinear starts. The list's distances and energies, per Tc, are from rougher runs with fewer k-points, on the structure relaxed from parallel spins. With the two compared states relaxed and with the full k-points, the best other state lies 0.1 meV per Tc lower. That is so slight that parallel spins are shown by convention. The gap depends on the order: in r²SCAN and on the same k-points, another state, with opposed spins and no net moment, has a gap that is 0.20 eV wider. The list leaves out the state without moments, which lies at +2144.", "Without a U, the gap in r²SCAN of a compound with moments on an open d shell can be several times too narrow."]}}